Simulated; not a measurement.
{"formula": "Na3Cu2IrO6", "space_group": "C2/m", "property": "band gap", "method": {"name": "HSE06, without phonons or spin–orbit coupling", "program": "dft", "known_error": "In our tests on 44 magnetic insulators of 3d metals, HSE06 missed the measured gap, mostly an edge of absorption, by 0.7 eV on average, and was usually too wide."}, "notes": ["Whether the gap is direct is judged in the zone of the magnetic cell, which is twice as large as the crystal's primitive cell and folds its bands.", "HSE06 with spin–orbit coupling isn't set up here for magnets.", "Spin–orbit coupling, which is left out, may change this gap.", "An atomic sphere holds only a third to three quarters of a 4d or 5d ion's spin.", "The remaining notes are on the crystal's structure and ground state.", "r²SCAN binds monovalent Cu in oxides too weakly against divalent Cu and the metal, by about 0.1 eV for each Cu atom in our test against measurement. So it makes Cu₂O unstable against CuO and Cu, though the real one is stable.", "The ground state's two gaps alone don't show whether spin–orbit coupling has inverted the bands.", "The magnetic orders were compared without spin–orbit coupling, which is strong on Ir, and can change which is lowest.", "r²SCAN can choose the wrong magnetic order, or give one to a crystal that really has none."], "caution": "Some of these results are doubtful; see the notes after them.", "values": {"band_gap_eV": 0.41, "gap_type": "indirect", "least_direct_gap_eV": 0.5, "band_gap_with_spin_orbit_eV": null, "sizes_of_the_largest_moments_within_atomic_spheres_μB": {"Cu": 0.91, "Ir": 0.41, "O": 0.3}}, "structure": {"cell": {"a": 5.294, "b": 9.18, "c": 5.465, "beta": 108.82}, "sites": [["Na", "2a", 0, 0, 0], ["Na", "4g", 0, 0.3301, 0], ["Cu", "4h", 0, 0.1665, 0.5], ["Ir", "2d", 0, 0.5, 0.5], ["O", "4i", 0.2394, 0, 0.7006], ["O", "8j", 0.2308, 0.3362, 0.7002]], "relaxed_in": "r²SCAN", "starting_structure": "a calculated one, made by putting other elements into a structure from the Materials Project or the Crystallography Open Database and relaxing it with the learned potential PET-OMat"}, "ground_state": {"method": "r²SCAN", "program": "dft", "energy_above_hull_meV_per_atom": 33, "band_gap_eV": 0.22, "band_gap_with_spin_orbit_eV": 0.09, "magnetic_order": "antiferromagnetic"}, "notes_on_the_results": {"notes": ["HSE06 can hold up moments and open a false gap in a compound of a 4d or 5d metal that is really a metal, as many ruthenates and molybdates are."]}, "run_times": {"this_property": ["HSE06 single point with band energies, 3 runs (24 atoms, 30 k-points, bands at 5 k-points, spin-polarised): 58 s to 1.8 min each on 16 vCPUs (Intel Xeon), summing to 4.0 min.", "PBEsol+U single point, 7 runs (24 atoms, 12 k-points, spin-polarised): 10 to 20 s each on 4 vCPUs (Intel Xeon), summing to 94 s.", "PBEsol+U search for the lowest filling of the orbitals (24 atoms, 12 k-points, spin-polarised, light settings): 23 s on 4 vCPUs (Intel Xeon).", "Together these used 72 vCPU-minutes."]}}